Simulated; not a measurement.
{"formula": "LaMgAg4Al2", "space_group": "R-3m", "property": "optical response and colour of a metal", "method": {"name": "r²SCAN", "program": "dft", "known_error": "In our tests on 21 metals, its reflectance near 633 nm missed the measured one by 4 percentage points in the median, but by 19 to 28 in copper, TiN and AuAl₂, and in an earlier test by 38 in VN."}, "notes": ["The spectrum is that of independent particles, without local fields or spin–orbit coupling. The free electrons' damping isn't calculated, but taken as 0.1 eV. The transitions between bands are smeared by 0.1 eV, and their lifetimes, which would smooth peaks and dips, are left out.", "A reflectance is a flat surface's at normal incidence, and the colour is that of its mirror reflection in daylight. They and ε are means over polarisations. The film is free-standing and has that mean ε, and the sunlight is AM1.5G. The sphere is far smaller than the wavelength, and a value for a range is a mean over photon energy. The dip is the lowest clear local minimum from 390 to 750 nm, and its place is only rough.", "r²SCAN puts the filled d bands of Ag too high, so any transitions from them begin too low, in a true metal by some tenths of an eV. r²SCAN misplaces the f levels of La, so the transitions from or to them are unreliable.", "The lowest plasmon is taken as the first energy at which ε₁ rises through zero with an ε₂ under 2, or under 5 if that zero is sharp. The strongest peak of energy loss can lie far higher. Over 8 eV ε₁ often grazes zero, so the plasmon can be many eV wide, and another zero could have counted. Its energy hasn't been tested against measurement."], "structure": {"cell": {"a": 4.519, "c": 27.17}, "sites": [["La", "3a", 0, 0, 0], ["Mg", "3b", 0, 0, 0.5], ["Ag", "6c", 0, 0, 0.1319], ["Ag", "6c", 0, 0, 0.4024], ["Al", "6c", 0, 0, 0.2419]], "relaxed_in": "r²SCAN", "starting_structure": "a calculated one from the Alexandria database"}, "values": {"unscreened_plasma_energy_of_free_electrons_eV": 5.21, "least_unscreened_plasma_energy_over_polarisations_eV": 4.26, "polarisation_of_plasmon_and_onset": "across c", "lowest_plasmon_eV": 11.24, "interband_onset_eV": null, "reflectance_percent": {"450 nm": 46, "550 nm": 56, "633 nm": 59, "650 nm": 62}, "permittivity_at_633_nm": {"ε1": -6.2, "ε2": 11}, "dip_in_reflectance": {"wavelength_nm": 450, "reflectance_percent": 46}, "interband_ε2": {"0.5 eV": 74, "0.75 eV": 59, "1 eV": 36, "1.25 eV": 25, "1.5 eV": 16, "2 eV": 11, "3 eV": 12, "5 eV": 5.2}, "plasmonic_quality_−ε1/ε2_at_633_nm": 0.56, "colour_CIELAB": {"L*": 79, "a*": -1, "b*": 8, "C*": 8}, "sunlight_absorbed_by_an_opaque_piece_percent": 33, "daylight_through_a_10_nm_film_percent": 35, "width_of_hyperbolic_range_eV": 0.0, "absorption_of_a_small_sphere_in_water_um2_per_um3": {"400 to 700 nm": 23, "700 to 1350 nm": 4.0}, "mean_interband_ε2_from_800_to_2500_nm": 40}, "ground_state": {"method": "r²SCAN", "program": "dft", "energy_above_hull_meV_per_atom": 98, "magnetic_order": "none"}, "notes_on_the_results": {"notes": ["The free electrons' plasma energy is 5.21 eV (5.6 across c and 4.3 along c). The plasmon is given for light polarised across c, where the crystal conducts best. That polarisation's ε₁ first rises through zero at 2.72 eV, but with an ε₂ of 11 that is too damped to count as a plasmon. The lowest zero that is sharp, or has little loss, is the plasmon at 11.24 eV.", "Up to 8 eV, the mean ε₂ of the transitions between bands has a local peak of 12 at 3.1 eV. For light polarised across c, the ε₂ of the transitions between bands is already over 1 at 0.3 eV, the lowest energy that is looked at, so no onset is given. A clear window, in which it stays under 1 just above the plasmon, is looked for only where the plasmon lies under 5 eV.", "At 633 nm, depending on the polarisation, it reflects 58% across c and 61% along c, a contrast of 3 points.", "The absorption of a small sphere of it in water has no strong, clear peak between 0.5 and 5 eV, but rises to 103 μm² per μm³ by 5 eV. The sphere's plasmon needs ε₁ near −3.5 and a small ε₂.", "From 2.72 eV to 2.81 eV, ε₁ is negative for one polarisation and positive for another. But to count as hyperbolic it has to be larger in size than ε₂ in both, and no such range is 0.05 eV wide. Within that stretch it comes nearest at 2.76 eV, where ε is 0.04 + 11i across c and −3.5 + 9.1i along c."]}, "run_times": {"this_property": ["r²SCAN single point with independent-particle optics (8 atoms, 400 k-points, 112 bands, k·p interpolation between the k-points): 86 s on 4 vCPUs (Intel Xeon)."]}}